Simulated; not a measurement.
{"material": "amorphous SiO₂/largely crystalline HfO₂ with an oxide layer of 75% Ti and 25% Sr", "family": "dipole layers between amorphous silica and largely crystalline hafnia", "design": {"dopant": "Ti", "codopant": "Sr", "share": 25}, "added_cations_1e14_per_cm2": {"Sr": 1.81, "Ti": 5.44}, "method": "Learned potentials made this structure. NEP89 quenched the two films, and PET-MAD relaxed them, and then, with every mass set to 25 u, melted the middle of the stack at 5000 K, held it at 3200 K for 4.5 ps, cooled it to 1400 K in 9 ps and then to 100 K, and relaxed it. r²SCAN at 500 eV (PAW, Γ point, dipole correction) then relaxed it for up to 12 steps, towards 0.12 eV/Å. Atoms tagged 0 stayed where the potentials put them, and those tagged 2 moved as one body. The undoped stacks' and crystalline oxides' values were calculated beforehand in the DFT code, with the same PAW files. A threshold shift is the vacuum step of a blank, which is the same stack with a layer of HfO₂, less this stack's.", "check_against_measurements": "This method missed its check: for six elements, differences between mean shifts were 0.32 V off, where 0.25 was allowed and predicting no change gives 0.44. That supports a large change's direction, and not its size. The other quantities are unchecked. Measured with Sr alone, in other stacks: the most negative of five caps of unknown dose (Kirsch et al., Applied Physics Letters, 2008), whose shifts were 0.25 to 0.6 V in size (Sivasubramani et al., VLSI Symposium 2007). Measured with Ti alone, in other stacks: about +0.25 V for 1 nm of its oxide (Maeng et al., Applied Physics Letters 96, 082905, 2010).", "limits": "There is no silicon channel, gate metal or fixed charge, and the layer was put at the interface by hand. The potentials have no explicit long-range electrostatics. PET-MAD's energies favour large dipoles more than r²SCAN's do, so it probably exaggerates differences between layers. The slab's free faces can set its gap. The melt's height is fixed by an assumed volume for each oxide, which the added thickness mostly repeats.", "note": "This is one small glass. Its step scatters from glass to glass by 0.6 to 1.2 V, depending on the layer, so only the mean of many is a prediction. A state's shares are as the DFT code divides it among the atoms, and another division would give other shares.", "zero_of_the_shifts": "The blank only adds HfO₂ to HfO₂, which should shift nothing, yet its vacuum step lies 0.26 ± 0.05 V from that of the stack with no layer, for an unknown cause. So the zero of these shifts is unsure by about that much, and those from the blank were mostly more negative than the measured ones.", "threshold_shift_of_all_cells_V": {"mean": -0.443, "standard_error": 0.079, "cells": 128, "mean_from_the_stack_with_no_layer": -0.178}, "r2SCAN": {"vacuum_step_hafnia_less_silica_eV": 0.261, "slab_gap_eV": 2.83, "highest_filled_state_shares": {"O": 0.95, "Si": 0.0, "Hf": 0.05, "Sr": 0.0, "Ti": 0.0}, "lowest_empty_state_shares": {"O": 0.21, "Si": 0.03, "Hf": 0.0, "Sr": 0.0, "Ti": 0.76}, "threshold_shift_V": -1.612, "largest_force_left_eV_per_angstrom": 0.083, "dopants": {"Sr": {"effective_coordination_number": 5.61, "oxygen_bond_angstrom": 2.573, "share_of_its_oxygens_on_Si": 0.33, "share_of_its_oxygens_on_Hf": 0.42}, "Ti": {"effective_coordination_number": 3.98, "oxygen_bond_angstrom": 1.852, "share_of_its_oxygens_on_Si": 0.33, "share_of_its_oxygens_on_Hf": 0.43}}, "Si_O_Si_bridges": 41, "oxygens_on_one_Si": 13, "O_O_bonds": 0}, "structure_from_the_learned_potentials": {"cell_angstrom": [10.5, 10.5, 29.0], "elements": "O O O O Si O O Si O Si O Si O O O O O Si Si O O Si Si Si O Si O O O Si O O O Si Si O O O Si O Si O O Si O Si O O Si O O O O O Si O O O O O O Si O Si Si O O O Si O O Si O O Hf O O O O O Hf O Hf Hf O O O Hf Hf O Hf Hf O O Hf Hf O O O O O O O O O Hf O O Hf Hf O O O O O O O Hf O O O Hf Hf Hf O Hf Hf O O O Hf O O O Hf O O O Hf O Hf O Hf O Sr O O O Sr O Ti O O Ti O O Ti O O Ti O O Ti Ti O O", "tags": "1110101011001110101010100111111101010000011100000000000110011100111100011122121222121121222221111111221212212122121121211121112222122112211121221111111111111111111111", "positions_angstrom": [[3.419, 5.665, 11.736], [7.909, 8.219, 10.035], [2.847, 1.515, 13.934], [5.884, 2.443, 5.733], [2.684, 3.168, 14.174], [0.564, 1.267, 5.648], [7.923, 0.922, 18.976], [8.22, 1.629, 8.533], [9.004, 5.997, 9.49], [4.306, 5.174, 10.471], [4.979, 0.571, 7.499], [3.121, 4.092, 7.916], [8.084, 8.139, 15.287], [0.324, 8.008, 10.112], [1.695, 6.115, 13.55], [8.508, 2.124, 5.494], [9.612, 10.029, 10.93], [9.2, 8.319, 6.111], [1.532, 8.148, 9.209], [8.0, 7.351, 5.504], [5.741, 1.155, 9.985], [5.835, 0.018, 8.752], [8.898, 8.586, 11.33], [1.862, 1.843, 9.011], [3.276, 1.653, 5.864], [4.481, 7.749, 9.281], [8.561, 2.249, 9.939], [3.25, 4.965, 9.263], [0.793, 5.334, 11.086], [1.919, 5.197, 12.269], [8.945, 4.404, 11.55], [2.995, 8.172, 9.833], [7.012, 6.582, 7.782], [9.699, 5.73, 10.951], [3.934, 6.487, 6.403], [1.218, 0.434, 12.343], [9.583, 1.3, 7.73], [5.411, 6.386, 5.709], [4.66, 1.943, 6.683], [0.157, 7.94, 5.461], [6.974, 6.236, 6.18], [9.546, 1.855, 12.233], [3.048, 1.642, 10.099], [8.542, 2.857, 11.419], [1.915, 0.639, 7.919], [9.534, 1.0, 6.127], [1.792, 3.168, 8.048], [2.84, 7.321, 5.544], [8.152, 7.243, 8.742], [7.395, 0.229, 8.345], [2.162, 9.77, 5.658], [4.149, 7.168, 7.845], [7.429, 4.682, 5.862], [3.195, 5.057, 6.628], [1.643, 8.293, 6.041], [4.715, 1.802, 12.338], [5.146, 6.562, 10.17], [9.048, 9.944, 5.859], [7.467, 2.858, 7.775], [9.423, 7.035, 11.935], [7.036, 2.615, 11.888], [8.251, 1.818, 17.66], [4.41, 3.12, 7.772], [1.981, 0.748, 6.274], [5.64, 2.329, 11.12], [0.573, 1.582, 10.015], [5.416, 9.047, 9.193], [3.664, 9.786, 12.013], [7.337, 3.072, 6.167], [9.196, 7.953, 7.713], [1.437, 8.235, 7.638], [10.497, 0.815, 11.342], [0.168, 0.309, 19.055], [2.447, 0.741, 18.41], [2.0, 0.554, 23.111], [0.247, 6.953, 23.535], [4.201, 3.531, 14.668], [2.003, 9.801, 21.527], [7.155, 3.997, 19.746], [5.501, 9.808, 21.523], [8.999, 0.555, 23.109], [5.5, 7.281, 21.724], [8.938, 9.734, 19.339], [5.5, 0.558, 23.107], [9.384, 2.992, 17.99], [2.891, 9.402, 14.961], [5.5, 2.031, 21.717], [3.926, 2.083, 18.081], [7.251, 8.395, 22.007], [7.251, 4.513, 23.48], [5.5, 5.808, 23.112], [0.252, 3.14, 22.009], [3.751, 4.512, 23.483], [0.324, 3.286, 19.932], [7.29, 7.219, 16.991], [1.871, 4.546, 19.295], [6.574, 9.462, 17.383], [3.753, 8.676, 19.952], [10.388, 6.733, 15.404], [3.036, 6.4, 15.863], [0.25, 4.51, 23.48], [9.001, 7.276, 21.714], [8.278, 8.928, 12.782], [7.253, 6.955, 23.534], [7.226, 8.723, 19.932], [7.251, 3.145, 22.006], [2.0, 7.274, 21.721], [0.208, 5.808, 19.713], [3.749, 8.393, 22.011], [9.106, 4.465, 19.387], [7.25, 9.763, 23.482], [0.249, 9.76, 23.477], [4.56, 1.251, 16.255], [2.0, 2.024, 21.719], [3.782, 3.432, 19.852], [5.695, 10.263, 14.47], [3.748, 6.953, 23.539], [5.302, 4.88, 19.371], [9.001, 2.027, 21.719], [8.999, 8.42, 17.806], [4.895, 3.952, 17.599], [10.492, 7.076, 18.186], [3.75, 3.144, 22.009], [3.744, 7.253, 17.539], [6.88, 5.528, 15.903], [1.944, 9.558, 19.323], [2.0, 5.804, 23.112], [5.5, 4.559, 21.525], [3.749, 1.704, 23.535], [3.751, 9.762, 23.484], [0.619, 1.683, 17.676], [7.249, 1.705, 23.532], [8.998, 9.804, 21.524], [1.567, 3.811, 15.14], [5.489, 9.622, 19.312], [9.001, 4.553, 21.523], [0.25, 1.702, 23.538], [0.178, 8.469, 19.871], [5.987, 3.82, 15.904], [3.424, 5.903, 19.062], [9.0, 5.806, 23.106], [1.194, 0.924, 15.942], [0.251, 8.39, 22.006], [2.002, 4.552, 21.528], [8.206, 0.324, 14.492], [7.019, 2.576, 17.021], [4.078, 9.292, 17.689], [5.225, 7.812, 15.932], [3.878, 7.654, 13.718], [5.723, 6.681, 18.328], [5.193, 9.63, 16.229], [2.085, 3.121, 17.853], [1.086, 5.467, 17.405], [1.408, 5.634, 15.562], [10.476, 9.382, 14.352], [2.207, 3.633, 12.659], [3.077, 0.839, 11.87], [6.507, 2.34, 14.505], [5.098, 0.988, 19.19], [4.983, 1.447, 14.392], [9.195, 0.957, 16.668], [8.643, 5.947, 18.059], [1.581, 10.442, 14.536], [9.454, 7.896, 14.221], [5.171, 3.833, 10.638], [1.813, 8.072, 17.928]]}, "structure_after_r2SCAN": {"cell_angstrom": [10.5, 10.5, 29.0], "elements": "O O O O Si O O Si O Si O Si O O O O O Si Si O O Si Si Si O Si O O O Si O O O Si Si O O O Si O Si O O Si O Si O O Si O O O O O Si O O O O O O Si O Si Si O O O Si O O Si O O Hf O O O O O Hf O Hf Hf O O O Hf Hf O Hf Hf O O Hf Hf O O O O O O O O O Hf O O Hf Hf O O O O O O O Hf O O O Hf Hf Hf O Hf Hf O O O Hf O O O Hf O O O Hf O Hf O Hf O Sr O O O Sr O Ti O O Ti O O Ti O O Ti O O Ti Ti O O", "tags": "1110101011001110101010100111111101010000011100000000000110011100111100011122121222121121222221111111221212212122121121211121112222122112211121221111111111111111111111", "positions_angstrom": [[3.312, 5.652, 11.709], [7.782, 8.25, 9.946], [2.488, 1.629, 13.809], [5.884, 2.443, 5.733], [2.245, 3.268, 14.036], [0.564, 1.267, 5.648], [7.297, 1.132, 18.823], [8.22, 1.629, 8.533], [8.955, 6.007, 9.465], [4.262, 5.181, 10.486], [4.979, 0.571, 7.499], [3.121, 4.092, 7.916], [7.554, 8.305, 15.169], [0.272, 8.234, 10.108], [1.474, 6.189, 13.401], [8.508, 2.124, 5.494], [9.35, 10.129, 10.894], [9.2, 8.319, 6.111], [1.493, 8.23, 9.216], [8.0, 7.351, 5.504], [5.715, 1.151, 9.984], [5.835, 0.018, 8.752], [8.684, 8.66, 11.263], [1.862, 1.843, 9.011], [3.276, 1.653, 5.864], [4.449, 7.75, 9.289], [8.546, 2.309, 9.921], [3.237, 4.965, 9.253], [0.675, 5.462, 10.933], [1.754, 5.271, 12.146], [8.831, 4.463, 11.562], [2.957, 8.145, 9.834], [7.012, 6.582, 7.782], [9.579, 5.791, 10.948], [3.934, 6.487, 6.403], [1.033, 0.313, 12.272], [9.583, 1.3, 7.73], [5.411, 6.386, 5.709], [4.66, 1.943, 6.683], [0.157, 7.94, 5.461], [6.974, 6.236, 6.18], [9.515, 1.932, 12.2], [3.048, 1.686, 10.073], [8.465, 2.901, 11.413], [1.915, 0.639, 7.919], [9.534, 1.0, 6.127], [1.792, 3.168, 8.048], [2.84, 7.321, 5.544], [8.152, 7.243, 8.742], [7.395, 0.229, 8.345], [2.162, 9.77, 5.658], [4.149, 7.168, 7.845], [7.429, 4.682, 5.862], [3.195, 5.057, 6.628], [1.643, 8.293, 6.041], [4.526, 1.863, 12.282], [5.104, 6.567, 10.187], [9.048, 9.944, 5.859], [7.467, 2.858, 7.775], [9.26, 7.139, 11.846], [6.974, 2.538, 11.888], [7.628, 2.031, 17.516], [4.41, 3.12, 7.772], [1.981, 0.748, 6.274], [5.547, 2.323, 11.119], [0.558, 1.541, 9.991], [5.36, 9.062, 9.178], [3.527, 9.839, 11.937], [7.337, 3.072, 6.167], [9.196, 7.953, 7.713], [1.437, 8.235, 7.638], [10.359, 0.827, 11.288], [-0.5, 0.487, 18.837], [1.791, 0.932, 18.225], [1.287, 0.762, 22.949], [-0.466, 7.161, 23.373], [3.729, 3.725, 14.523], [1.29, 10.009, 21.365], [6.466, 4.201, 19.581], [4.788, 10.016, 21.361], [8.286, 0.763, 22.947], [4.787, 7.489, 21.562], [8.255, 9.93, 19.193], [4.787, 0.766, 22.945], [8.771, 3.195, 17.814], [2.455, 9.561, 14.858], [4.787, 2.239, 21.555], [3.273, 2.291, 17.943], [6.538, 8.603, 21.845], [6.538, 4.72, 23.318], [4.787, 6.015, 22.95], [-0.461, 3.348, 21.847], [3.038, 4.72, 23.322], [-0.365, 3.485, 19.776], [6.644, 7.448, 16.877], [1.19, 4.724, 19.146], [5.95, 9.67, 17.272], [3.051, 8.868, 19.777], [9.857, 6.718, 14.996], [2.455, 6.563, 15.79], [-0.463, 4.718, 23.318], [8.288, 7.484, 21.552], [7.895, 8.966, 12.628], [6.54, 7.163, 23.372], [6.539, 8.922, 19.766], [6.538, 3.353, 21.844], [1.287, 7.481, 21.559], [-0.468, 5.995, 19.57], [3.036, 8.601, 21.849], [8.417, 4.654, 19.223], [6.538, 9.971, 23.32], [-0.464, 9.968, 23.316], [4.004, 1.44, 16.148], [1.287, 2.232, 21.557], [3.084, 3.623, 19.686], [5.255, 10.452, 14.391], [3.035, 7.161, 23.377], [4.617, 5.085, 19.226], [8.288, 2.234, 21.557], [8.361, 8.614, 17.657], [4.237, 4.16, 17.445], [9.841, 7.272, 18.081], [3.037, 3.352, 21.847], [3.092, 7.467, 17.458], [6.274, 5.771, 15.751], [1.247, 9.775, 19.176], [1.287, 6.012, 22.95], [4.787, 4.767, 21.363], [3.037, 1.912, 23.373], [3.039, 9.97, 23.322], [-0.008, 1.858, 17.467], [6.536, 1.913, 23.37], [8.285, 10.012, 21.362], [1.087, 3.903, 14.956], [4.799, 9.836, 19.178], [8.288, 4.761, 21.361], [-0.463, 1.91, 23.376], [-0.51, 8.674, 19.718], [5.417, 4.061, 15.809], [2.733, 6.096, 18.934], [8.287, 6.014, 22.944], [0.619, 1.128, 15.719], [-0.462, 8.598, 21.844], [1.29, 4.76, 21.366], [7.732, 0.468, 14.358], [6.382, 2.823, 16.972], [3.448, 9.498, 17.54], [4.656, 7.995, 15.83], [3.452, 7.731, 13.677], [5.058, 6.88, 18.214], [4.588, 9.817, 16.103], [1.415, 3.32, 17.686], [0.419, 5.676, 17.226], [0.879, 5.726, 15.416], [10.004, 9.508, 14.26], [1.868, 3.684, 12.486], [2.896, 0.867, 11.834], [6.066, 2.569, 14.46], [4.441, 1.206, 19.048], [4.575, 1.632, 14.347], [8.551, 1.17, 16.497], [7.994, 6.147, 17.905], [1.104, 10.548, 14.41], [8.927, 8.039, 14.115], [5.162, 3.858, 10.644], [1.144, 8.284, 17.781]]}, "run_times": ["melt and quench of 2 cells with the learned potential PET-MAD, 64 runs (166 atoms): 2,059 to 6,243 s each on 4 vCPUs (AMD EPYC, Intel Xeon).", "r²SCAN relaxation, 128 runs (166 atoms): 95 to 902 s each on 16 vCPUs (AMD EPYC, Intel Xeon).", "HSE06 single point, 4 runs (166 atoms): 474 to 616 s each on 16 vCPUs (AMD EPYC)."]}